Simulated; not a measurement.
{"material": "AuAl2", "space_group": "Fm-3m (225)", "method": "Plane-wave PAW DFT in our DFT code, on a perfect, fully ordered crystal, which may really be disordered, or stable only at another pressure or temperature. The main method, r²SCAN, relaxed it at 0 K within its space group, and searched its primitive cell for a lower electronic or magnetic state. Its Fermi surface is in r²SCAN, PBEsol, LAK (the meta-GGA of Lebeda, Aschebrock and Kümmel), HSE06 and r²SCAN with spin–orbit coupling, all from that structure and any moments, with no further search. Spin–orbit coupling is left out unless it's named. The interpolated bands were cut into sheets at a row of energies, for a thermal mean at 295 K, and Chambers's formula was summed over the electrons' semiclassical orbits on them, without magnetic breakdown. Except in any section on phonons, the scattering isn't calculated. Every state is assumed to have either the same mean free path λ or the same relaxation time, whose size then cancels from the weak-field Hall coefficient.", "definitions": "The Hall tensor R is that of E = (R B) × J, and is negative for electrons. Its mean is a third of its trace. The Hall density is 1/|eR|, from that mean, and counts the carriers only for a single round pocket. ρλ is the resistivity times an equal path, and its mean is that of the mean conductivity. The Hall mobility is the size of the mean R over the mean resistivity, so in an anisotropic metal it mixes directions. It's left out where the anisotropy is extreme, or puts it above the mobility for every choice of axes. The ballistic conductance is per area of the named plane. x lies along a, y in the plane of a and b, and z at right angles to both.", "tests": "Our tests, as shares of a Hall tensor's largest component (or of 0.5e-10 m³/C, if that is more), for assumed scattering: in the main method, finer meshes and sheets moved about 4,000 metals' tensors at 0 K by a median 0.3%, about one in 100 by over 10%, and the worst by 56%. Our own sum over the triangles stands in for the orbits where the usual sheets failed, where ρλ differs over tenfold between directions, or where the tensors at 0 and 295 K lie very far apart. In PBEsol, VASP with BoltzTraP2 repeated 131 cells of up to 8 atoms within a median 2.5% for equal paths and 5% for equal times, though a tenth were over about 20% off, and the worst 73%. The finer settings moved the mean transverse magnetoresistance at 100 T nm by a median 0.3% of itself and up to 20%, where it's over 0.001%. HSE06's k-mesh is twice as coarse as the others', and neither it nor the phonons' meshes were tested.", "lab_check": "Our Hall coefficients missed their lab check, which was fixed beforehand for equal paths. In 15 nonmagnetic compounds at room temperature, two of them silicides and none an aluminide, the main method's differed from the measured ones by a median 59%, with one sign wrong, and 5 of 14 elements' signs were wrong too. For equal times the compounds' differed by 57%, with no sign wrong. With the phonons' own scattering they differed by 39%, with no sign wrong, in the 14 that gave a value. Most of the measurements are of films or were read off figures, and three doubtful ones were left out. Other studies of three of our worst misses, which we looked for only afterwards, differ from those used by up to tenfold and lie nearer to ours, so these figures may overstate our errors up to twofold.", "series": ["The Al–Au system: Hall coefficients", "Crystals in Fm-3m with 1 Au and 2 X in the primitive cell: Hall coefficients", "Crystals in Fm-3m with 2 Al and 1 X in the primitive cell: Hall coefficients"], "with_the_phonons'_scattering": {"method": "The linearised Boltzmann equation was solved at 295 K, at each functional's own 0 K lattice and without spin–orbit coupling, with harmonic phonons and their couplings from density-functional perturbation theory. It leaves out thermal expansion, anharmonicity, defects and all other scattering. The mean free path is ρλ over the resistivity, averaged over three axes.", "by_method": {"r²SCAN": {"Hall_coefficient_1e-10_m3_C": 1.77, "resistivity_uohm_cm": 5.92, "mean_free_path_nm": 17.2, "Hall_mobility_cm2_V_s": 30.0, "cell_lengths_A": [6.012, 6.012, 6.012]}, "PBEsol": {"Hall_coefficient_1e-10_m3_C": 1.75, "resistivity_uohm_cm": 5.74, "mean_free_path_nm": 17.6, "Hall_mobility_cm2_V_s": 30.0, "cell_lengths_A": [6.003, 6.003, 6.003]}, "RPBE": {"Hall_coefficient_1e-10_m3_C": 1.77, "resistivity_uohm_cm": 6.42, "mean_free_path_nm": 16.1, "Hall_mobility_cm2_V_s": 28.0, "cell_lengths_A": [6.1, 6.1, 6.1]}}, "the_resistivity's_lab_check": "This method missed its lab check. At room temperature the main method differed from the measured phonon-limited resistivities of 10 compounds by a factor of 1.6 on average (7 too low). Studies of one compound can differ by 70%. It differed from 16 less certain values, most of which include defects' resistance, by a factor of 1.9 on average (15 too low)."}, "Hall_coefficient_at_295_K_for_assumed_scattering_1e-10_m3_C": {"r²SCAN": {"equal_mean_free_paths": 1.96, "equal_relaxation_times": 1.6}, "PBEsol": {"equal_mean_free_paths": 1.9, "equal_relaxation_times": 1.58}, "LAK": {"equal_mean_free_paths": 1.97, "equal_relaxation_times": 1.6}, "HSE06": {"equal_mean_free_paths": 1.94, "equal_relaxation_times": 1.54}, "r²SCAN with spin–orbit coupling": {"equal_mean_free_paths": 2.32, "equal_relaxation_times": 1.7}}, "its_mean_for_equal_paths": {"sign": "All 5 methods with a value have it positive, though they share that assumption.", "range_across_methods_1e-10_m3_C": 0.42, "as_percent_of_their_mean_size": 21.0}, "from_that_mean": {"r²SCAN": {"sign": "as of holes", "Hall_density_1e22_per_cm3": 3.19, "Hall_density_per_atom": 0.578, "Hall_mobility_for_each_nm_of_path_cm2_V_s": 1.92}, "PBEsol": {"sign": "as of holes", "Hall_density_1e22_per_cm3": 3.29, "Hall_density_per_atom": 0.596, "Hall_mobility_for_each_nm_of_path_cm2_V_s": 1.88}, "LAK": {"sign": "as of holes", "Hall_density_1e22_per_cm3": 3.17, "Hall_density_per_atom": 0.575, "Hall_mobility_for_each_nm_of_path_cm2_V_s": 1.93}, "HSE06": {"sign": "as of holes", "Hall_density_1e22_per_cm3": 3.23, "Hall_density_per_atom": 0.584, "Hall_mobility_for_each_nm_of_path_cm2_V_s": 1.91}, "r²SCAN with spin–orbit coupling": {"sign": "as of holes", "Hall_density_1e22_per_cm3": 2.69, "Hall_density_per_atom": 0.487, "Hall_mobility_for_each_nm_of_path_cm2_V_s": 2.07}}, "by_band_in_r²SCAN_for_equal_paths": {"about": "The bands near the Fermi level, upwards in energy, but for those with next to no part. Two that a screw axis sticks together on a face of the zone count as one.", "bands": [{"percent_of_the_conductivity": 9.6, "part_of_the_mean_Hall_coefficient_1e-10_m3_C": 0.467}, {"percent_of_the_conductivity": 37.4, "part_of_the_mean_Hall_coefficient_1e-10_m3_C": 1.09}, {"percent_of_the_conductivity": 53.0, "part_of_the_mean_Hall_coefficient_1e-10_m3_C": 0.403}]}, "magnetoresistance": {"about": "The rise of the resistivity in a field, in % and to no finer than 0.001, for equal paths. It depends only on the field times the path. A mean is over fields and currents along x, y and z. These values have no lab check.", "transverse_mean": {"r²SCAN": {"100 T nm": 0.73, "1000 T nm": 21.0}, "PBEsol": {"100 T nm": 0.8, "1000 T nm": 22.0}, "LAK": {"100 T nm": 0.73, "1000 T nm": 21.0}, "HSE06": {"100 T nm": 0.75, "1000 T nm": 21.0}, "r²SCAN with spin–orbit coupling": {"100 T nm": 0.41, "1000 T nm": 18.0}}, "longitudinal_mean": {"r²SCAN": {"100 T nm": 0.74, "1000 T nm": 17.0}, "PBEsol": {"100 T nm": 0.82, "1000 T nm": 18.0}, "LAK": {"100 T nm": 0.74, "1000 T nm": 18.0}, "HSE06": {"100 T nm": 0.73, "1000 T nm": 17.0}, "r²SCAN with spin–orbit coupling": {"100 T nm": 0.36, "1000 T nm": 12.0}}}, "Fermi_surface": {"r²SCAN": {"rho_lambda_1e-16_ohm_m2": 10.2, "mean_speed_1e5_m_s": 12.4, "ballistic_conductance_1e15_S_m2": {"(001)": 0.734, "(110)": 0.715, "(111)": 0.757}}, "PBEsol": {"rho_lambda_1e-16_ohm_m2": 10.1, "mean_speed_1e5_m_s": 12.0, "ballistic_conductance_1e15_S_m2": {"(001)": 0.743, "(110)": 0.719, "(111)": 0.762}}, "LAK": {"rho_lambda_1e-16_ohm_m2": 10.2, "mean_speed_1e5_m_s": 12.5, "ballistic_conductance_1e15_S_m2": {"(001)": 0.734, "(110)": 0.715, "(111)": 0.756}}, "HSE06": {"rho_lambda_1e-16_ohm_m2": 10.1, "mean_speed_1e5_m_s": 13.6, "ballistic_conductance_1e15_S_m2": {"(001)": 0.737, "(110)": 0.717, "(111)": 0.76}}, "r²SCAN with spin–orbit coupling": {"rho_lambda_1e-16_ohm_m2": 11.2, "mean_speed_1e5_m_s": 11.5, "ballistic_conductance_1e15_S_m2": {"(001)": 0.644, "(110)": 0.655, "(111)": 0.7}}}, "at_0_K": {"Hall_coefficient_1e-10_m3_C": {"r²SCAN": {"equal_mean_free_paths": 1.95, "equal_relaxation_times": 1.59}}, "largest_change_of_a_component_with_finer_meshes_and_sheets_in_r²SCAN": {"equal_mean_free_paths": {"1e-10_m3_C": 0.002, "percent_of_the_largest_component": 0.1}, "equal_relaxation_times": {"1e-10_m3_C": 0.001, "percent_of_the_largest_component": 0.1}}}, "copper_calculated_likewise": {"Hall_coefficient_at_295_K_1e-10_m3_C": {"with_the_phonons'_scattering": {"r²SCAN": -0.399, "PBEsol": -0.389, "RPBE": -0.477}, "equal_mean_free_paths": {"r²SCAN": -0.357, "PBEsol": -0.358, "LAK": -0.35, "HSE06": -0.375}, "equal_relaxation_times": {"r²SCAN": -0.452, "PBEsol": -0.453, "LAK": -0.444, "HSE06": -0.472}}, "transverse_magnetoresistance_at_100_T_nm_percent": {"r²SCAN": 0.027, "PBEsol": 0.027, "LAK": 0.027, "HSE06": 0.028}}, "structure_in_r²SCAN": {"conventional_cell": {"lengths_A": [6.0121, 6.0121, 6.0121], "angles_deg": [90.0, 90.0, 90.0]}, "primitive_vectors_A": [[0.0, 3.0061, 3.0061], [3.0061, 0.0, 3.0061], [3.0061, 3.0061, 0.0]], "fractional_sites": [["Al", 0.25, 0.25, 0.25], ["Al", 0.75, 0.75, 0.75], ["Au", 0.0, 0.0, 0.0]]}, "run_times": ["r²SCAN relaxation of the crystal, with a search for lower electronic states, in our DFT code (3 atoms): 18 s on 16 vCPUs (AMD EPYC).", "r²SCAN Fermi sheets at 295 K, with their orbits in a magnetic field, in our DFT code (3 atoms): 142 s on 16 vCPUs (Intel Xeon).", "r²SCAN Fermi sheets at 0 K, with their orbits in a magnetic field, in our DFT code, 2 runs (3 atoms): 11 to 46 s each on 16 vCPUs (AMD EPYC, Intel Xeon).", "PBEsol Fermi sheets at 295 K, with their orbits in a magnetic field, in our DFT code (3 atoms): 116 s on 16 vCPUs (AMD EPYC).", "LAK Fermi sheets at 295 K, with their orbits in a magnetic field, in our DFT code (3 atoms): 65 s on 16 vCPUs (AMD EPYC).", "HSE06 Fermi sheets at 295 K, with their orbits in a magnetic field, in our DFT code (3 atoms): 90 s on 16 vCPUs (AMD EPYC).", "r²SCAN with spin–orbit coupling Fermi sheets at 295 K, with their orbits in a magnetic field, in our DFT code (3 atoms): 59 s on 16 vCPUs (AMD EPYC).", "r²SCAN phonons and their Hall coefficient, in our DFT code (3 atoms): 119 s on 32 vCPUs (AMD EPYC).", "PBEsol relaxation of the crystal, with a search for lower electronic states, in our DFT code (3 atoms): 10 s on 32 vCPUs (AMD EPYC).", "PBEsol phonons and their Hall coefficient, in our DFT code (3 atoms): 219 s on 32 vCPUs (AMD EPYC 9755).", "RPBE relaxation of the crystal, with a search for lower electronic states, in our DFT code (3 atoms): 10 s on 32 vCPUs (AMD EPYC).", "RPBE phonons and their Hall coefficient, in our DFT code (3 atoms): 212 s on 32 vCPUs (Intel Xeon)."]}